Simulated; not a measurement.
{"formula": "Sr3PbCl8", "space_group": "I4/mmm", "property": "spin–orbit splittings at the band edges", "method": {"name": "r²SCAN with spin–orbit coupling", "program": "dft", "known_error": "In our tests on 11 semiconductors with no atom heavier than tellurium, r²SCAN's split-off energies were typically 5% under the measured ones (in Carrier and Wei, arXiv:cond-mat/0403409), while its gaps are usually too narrow, and its spin splittings have had only one test against measurement (Sakano et al., arXiv:1205.3005)."}, "notes": ["The bands, and so the gap, were made self-consistent with spin–orbit coupling, with no atom moved.", "The crystal has an inversion, which with time reversal keeps every level twofold, so no band's spins are split.", "The ground state's gap with the coupling is from another run, whose band edges were sought in another way.", "Coordinates of k are in the reciprocal axes of the conventional cell.", "The remaining notes are on the crystal's structure and ground state.", "Without spin–orbit coupling, the gap in r²SCAN+rVV10 of a halide of Tl or Pb is typically about 10% too narrow.", "With spin–orbit coupling a gap in r²SCAN+rVV10 is usually too narrow, so it needn't be nearer the real one than the gap without."], "values": {"r²SCAN_gap_without_the_coupling_eV": 4.82, "r²SCAN_gap_with_the_coupling_eV": 3.94, "valence_top_at": "zone-boundary point k = (0.5, 0.5, 0.5)", "conduction_bottom_at": "zone-boundary point k = (0, 0, 1)", "valence_spin_splitting_meV": 0, "valence_spin_splitting_coefficient_α_eV_Å": 0, "conduction_spin_splitting_meV": 0, "conduction_spin_splitting_coefficient_α_eV_Å": 0}, "structure": {"cell": {"a": 6.952, "c": 13.903}, "sites": [["Sr", "2a", 0, 0, 0], ["Sr", "4d", 0, 0.5, 0.25], ["Pb", "2b", 0, 0, 0.5], ["Cl", "16m", 0.2498, 0.2498, 0.1251]], "relaxed_in": "r²SCAN+rVV10", "starting_structure": "a calculated one, made by putting other elements into a structure from the Materials Project or the Crystallography Open Database and relaxing it with the learned potential PET-OMat"}, "ground_state": {"method": "r²SCAN+rVV10", "program": "dft", "energy_above_hull_meV_per_atom": 14, "magnetic_order": "none"}, "notes_on_the_results": {"notes": ["Without the coupling, neither edge is a threefold level that lies clear of the other bands, so no split-off energy is given."]}, "run_times": {"this_property": ["r²SCAN single point, 2 runs (12 atoms): 7 s (32 k-points) and 14 s (147 k-points) on 4 vCPUs (Intel Xeon).", "r²SCAN single point with band energies, 4 runs (12 atoms, 32 k-points): from 8 s (bands at 5 k-points) to 18 s (bands at 42 k-points) on 4 vCPUs (Intel Xeon), summing to 52 s.", "r²SCAN+SOC single point with band energies (12 atoms, 32 k-points, with a search for the band edges over many further k-points): 15 s on 16 vCPUs (AMD EPYC).", "Together these used 8.9 vCPU-minutes."]}}